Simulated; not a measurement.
{"formula": "HgGeTe", "space_group": "P3m1", "property": "surface energy and work function", "of": {"face": "(0 0 0 1)", "terminations": ["Hg, with Ge at 1.75 Å beneath it as cut", "Te, with Ge at 1.52 Å beneath it as cut"]}, "method": {"name": "r²SCAN+rVV10 on a slab", "program": "dft", "known_error": "In our r²SCAN tests, work functions were 0.2 eV too low on average and up to 0.7 (37 faces of 16 crystals), and five elements' mean surface energies within 21% of measurement; compounds' are untested."}, "notes": ["The surface stress is rough: in our test on one face of a metal, it went from 0.8 to 1.9 N/m with the mesh and the thickness.", "The cut breaks 20.5 Hg–Te (3.28 Å) bonds per nm², for the two new faces together.", "The slab's two sides differ, so its energy and stress are their means, and any pair of numbers is in the order of the terminations.", "The slab is bare and stoichiometric. A learned potential (PET-OMat) chose its cut and starting positions, from which r²SCAN+rVV10 relaxed it, with its middle held. A reconstruction may have been missed, and no other thickness was tried.", "The values leave out spin–orbit coupling."], "caution": "Some of these results are doubtful; see the notes after them.", "values": {"mean_surface_energy_J_per_m2": 0.36, "work_function_eV": [3.65, 4.75], "mean_tensile_surface_stress_averaged_over_directions_N_per_m": 0.7, "outer_atoms_move_out_from_slab_middle_A": [{"Hg": 0.31}, {"Te": 0.14}]}, "structure": {"cell": {"a": 4.114, "c": 5.531}, "sites": [["Hg", "1a", 0, 0, 0], ["Ge", "1b", "1/3", "2/3", 0.316], ["Te", "1c", "2/3", "1/3", 0.5908]], "relaxed_in": "r²SCAN+rVV10", "starting_structure": "a calculated one from the Alexandria database", "slab": {"atoms": 9, "thickness_A": 16.6, "surface_cell": {"a": 4.11, "b": 4.11, "gamma": 120.0}}}, "ground_state": {"method": "r²SCAN+rVV10", "program": "dft", "energy_above_hull_meV_per_atom": 131, "magnetic_order": "none"}, "notes_on_the_results": {"notes": ["The atoms of so soft a crystal can stay where the learned potential left them, with forces under the limit, so the outer atoms' moves are unsure.", "Another cut of this face gives 0.47 J/m², as the mean of its two sides."]}, "run_times": {"this_property": ["The learned potential PET-OMat, first guess at the structure, which DFT may not use (3 atoms): 7 s on 4 vCPUs (Intel Xeon).", "The learned potential PET-OMat, screening and relaxations of candidate slabs, 3 runs (at most 112 atoms): from 31 s (1 face) to 2.2 min (13 faces) on 16 vCPUs, summing to 3.2 min.", "r²SCAN+rVV10 relaxation in a fixed cell (9 atoms, 81 k-points, cell with vacuum, 6 steps): 20 s on 4 vCPUs (AMD EPYC).", "r²SCAN+rVV10 relaxation in a fixed cell (18 atoms, 54 k-points, cell with vacuum, 7 steps): 57 s on 16 vCPUs (AMD EPYC).", "r²SCAN+rVV10 single point, 4 runs: from 18 s (3 atoms, 2,352 k-points) to 2.2 min (18 atoms, 112 k-points, cell with vacuum) on 4 vCPUs, summing to 4.3 min.", "r²SCAN+rVV10 single point (6 atoms, 1,344 k-points): 20 s on 16 vCPUs (AMD EPYC).", "r²SCAN+rVV10 relaxation in a fixed cell, 2 runs (cell with vacuum, 7 steps): 35 s (12 atoms, 63 k-points) and 2.1 min (24 atoms, 35 k-points) on 16 vCPUs (Intel Xeon).", "r²SCAN+rVV10 relaxation in a fixed cell (15 atoms, 81 k-points, cell with vacuum, 8 steps): 5 s on one H100 GPU.", "r²SCAN+rVV10 single point, 3 runs: from 18 s (6 atoms, 1,330 k-points) to 61 s (24 atoms, 70 k-points, cell with vacuum) on 16 vCPUs, summing to 1.7 min.", "r²SCAN+rVV10 single point, 2 runs: 2.8 min (3 atoms, 2,660 k-points) and 3.3 min (15 atoms, 112 k-points, cell with vacuum) on 4 vCPUs (Intel Xeon).", "Together these used 3.1 vCPU-hours and 5 s of an H100.", "These runs were for 5 cuts of its faces together."]}}